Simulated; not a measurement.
{"formula": "CaCu3S3", "space_group": "R-3", "property": "relaxed structure and formation energy", "method": {"name": "r²SCAN", "program": "dft", "known_error": "On compounds other than oxides and halides in our tests, it missed measured formation enthalpies by 0.06 eV per atom and volumes by 1.6% on average. Its competing phases and elements may have used any of our builds. Put on one zero, their energies agreed within 0.13 meV per atom in nine of ten, but about one magnetic run in fifty ended in another state."}, "notes": ["A learned potential took the relaxation's first steps, and DFT finished it. No distortion of lower symmetry was looked for, except any that an order of spins or orbitals brings, so the crystal may be unstable against one.", "The hull is built from a list of measured and predicted phases of these elements, in the same method. Most of those were relaxed by a learned potential and then loosely by DFT, which in a few left the potential's cell as it was.", "In our tests the cohesive energies of 22 transition metals missed by 0.4 eV per atom on average, and a compound carries its elements' errors in proportion.", "The states at the Fermi level are averaged over about 0.1 eV.", "The formation energy is relative to fcc Ca, fcc Cu and orthorhombic S₈.", "Our list of phases has no other structure of this formula, so none was compared."], "structure": {"cell": {"a": 6.604, "c": 19.872}, "sites": [["Ca", "6c", 0, 0, 0.1665], ["Cu", "18f", 0.0005, 0.3347, 0.2893], ["S", "18f", 0.0005, 0.3325, 0.7444]], "relaxed_in": "r²SCAN", "before_relaxation": {"source": "a calculated one from the Alexandria database", "space_group": "R-3", "cell": {"a": 6.653, "c": 19.945}, "sites": [["Ca", "6c", 0, 0, 0.1664], ["Cu", "18f", 0.0003, 0.3339, 0.2895], ["S", "18f", 0.0004, 0.3326, 0.7448]]}}, "values": {"formation_energy_eV_per_atom": -0.86, "energy_above_hull_meV_per_atom": 33, "cohesive_energy_eV_per_atom": 4.09, "band_gap_eV": 0.0, "states_at_fermi_level_per_eV_per_atom": 0.6, "unenhanced_sommerfeld_coefficient_mJ_per_K2_per_mol_of_atoms": 1.4, "density_g_per_cm3": 4.34, "volume_Å3_per_atom": 17.87, "magnetic_order": "none", "dimensions_of_bonding": 3, "is_polar": false, "nearest_neighbours_Å": {"Cu–S": 2.3, "Ca–S": 2.82}, "neighbours": {"Ca": "6 S at 2.82 Å [CaS₆ octahedron, angles 85 to 95°]", "Cu": "4 S (3 at 2.30 and 1 at 2.42 Å) and 3 Cu at 2.81 Å [CuS₄ tetrahedron]", "S": "4 Cu (3 at 2.30 and 1 at 2.42 Å) and 2 Ca at 2.82 Å"}, "shortest_distances_of_other_pairs_Å": {"Ca–Cu": 3.28, "Ca–Ca": 3.81}, "lowest_mixture_of_other_formulas": [{"formula": "Cu3S2", "space_group": "P-42_1m", "share_of_atoms": 0.714, "formation_energy_eV_per_atom": -0.267, "structure_is_by_analogy": true}, {"formula": "CaS", "space_group": "Fm-3m", "share_of_atoms": 0.286, "formation_energy_eV_per_atom": -2.461, "structure_is_from": "the Materials Project"}], "energy_above_that_mixture_meV_per_atom": 33}, "notes_on_the_results": {"notes": ["Through its 6 S, Ca shares edges with 3 Ca and 6 Cu, and corners with 12 Cu. Through its 4 S, Cu shares edges with 2 Ca and 3 Cu, and corners with 4 Ca and 6 Cu (Cu–S–Cu 111 to 112°).", "The relaxed crystal is itself among the listed phases, one from Alexandria.", "No lower state came from starting with parallel or opposed spins."]}, "run_times": {"relaxation_and_ground_state": ["The learned potential PET-MAD, first guess at the structure, which DFT may not use (14 atoms): 12 s on 4 vCPUs (AMD EPYC).", "r²SCAN single point, 9 runs: from 8 s (14 atoms, 162 k-points, light settings) to 97 s (14 atoms, 162 k-points, spin-polarised, light settings) on 4 vCPUs, summing to 5.8 min.", "r²SCAN single point, 3 runs (spin-polarised, light settings): from 22 s (14 atoms, 162 k-points) to 34 s (28 atoms, 100 k-points) on 16 vCPUs (AMD EPYC), summing to 82 s.", "r²SCAN relaxation (14 atoms, 196 k-points, 5 steps): 11 s on 16 vCPUs (AMD EPYC).", "r²SCAN single point with band energies (14 atoms, 200 k-points, bands at 138 k-points): 69 s on 4 vCPUs (Intel Xeon Platinum 8488C).", "Together these used 54 vCPU-minutes."]}}